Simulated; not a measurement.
{"formula": "MnAlGe", "space_group": "Cm", "property": "Bader charges", "method": {"name": "r²SCAN, with Bader's analysis of the density", "program": "our DFT code", "known_error": "In our tests on over 100 crystals, our DFT code's and VASP's mean charges of an element differed by 0.01 e in the median, and by about 0.3 e at most, in perchlorates, where our DFT code's match a calculation with all the electrons."}, "notes": ["A Bader charge is not an oxidation state: in a salt it's usually smaller, and in an alloy it also counts how the atoms share the space.", "Our own script averages the atoms' charges, and gives any maximum of the density on a bond between two like atoms of a non-metal or metalloid to those atoms.", "Electrons between the atoms, as in an electride, count as an atom's unless the density has a maximum there.", "The remaining notes are on the crystal's structure and ground state.", "The crystal's structure is within 0.1 Å of space group Imm2.", "r²SCAN can give a metal moments that are too large, or that the real one lacks, and can choose the wrong order."], "caution": "The crystal's structure or ground state is in some doubt; see the notes after the results.", "structure": {"cell": {"a": 8.858, "b": 3.008, "c": 3.466, "beta": 112.6}, "sites": [["Mn", "2a", 0, 0, 0], ["Al", "2a", 0.3338, 0, 0.3321], ["Ge", "2a", 0.659, 0, 0.6604]], "relaxed_in": "r²SCAN", "starting_structure": "a guess, made by putting other elements into another crystal's structure, and relaxing or resizing it with learned potentials"}, "values": {"mean_charges_e": {"Mn": -0.14, "Al": 1.16, "Ge": -1.01}, "mean_basin_volumes_Å3": {"Mn": 14.2, "Al": 9.5, "Ge": 19.0}}, "ground_state": {"method": "r²SCAN", "program": "our DFT code", "energy_above_hull_meV_per_atom": 146, "magnetic_order": "antiferromagnetic"}, "notes_on_the_results": {"notes": ["The remaining notes are on the crystal's structure and ground state.", "The crystal's relaxation began in space group I4mm with 3 atoms in the primitive cell, and didn't keep that symmetry.", "Another structure of this formula, a measured one (COD 9008318) in space group P4/nmm, lies 126 meV per atom below the crystal."]}, "run_times": {"this_property": ["Our DFT code, r²SCAN single point with Bader charges (6 atoms, 1,152 k-points, spin-polarised): 27 s on 16 vCPUs (AMD EPYC)."]}}